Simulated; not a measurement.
{"formula": "Sc3GaC", "space_group": "Pm-3m", "property": "surface energy and work function", "of": {"face": "(1 1 1)", "termination": "half a plane of C, with Sc3Ga at 1.29 Å beneath it as cut"}, "method": {"name": "r²SCAN on a slab", "program": "dft", "known_error": "In our r²SCAN tests, work functions were 0.2 eV too low on average and up to 0.7 (37 faces of 16 crystals), and five elements' mean surface energies within 21% of measurement; compounds' are untested."}, "notes": ["The surface stress is rough: in our test on one face of a metal, it went from 0.8 to 1.9 N/m with the mesh and the thickness.", "The cut leaves half of one plane on each side, and a face that ends in a whole plane can have very different values.", "The cut breaks 17.4 Sc–Ga (3.16 Å), 17.4 Sc–Sc (3.16 Å) and 8.7 Sc–C (2.23 Å) bonds per nm², for the two new faces together.", "The slab is bare and stoichiometric. A learned potential (PET-OMat) chose its cut and starting positions, from which r²SCAN relaxed it. A reconstruction may have been missed, and no other thickness was tried."], "caution": "The crystal's structure or ground state is in some doubt; see the notes after the results.", "structure": {"cell": {"a": 4.467}, "sites": [["Sc", "3c", 0, 0.5, 0.5], ["Ga", "1a", 0, 0, 0], ["C", "1b", 0.5, 0.5, 0.5]], "relaxed_in": "r²SCAN", "starting_structure": "a calculated one from the Materials Project", "slab": {"atoms": 60, "thickness_A": 15.5, "surface_cell": {"a": 6.32, "b": 10.94, "gamma": 90.0}}}, "values": {"surface_energy_J_per_m2": 2.23, "work_function_eV": 4.31, "tensile_surface_stress_averaged_over_directions_N_per_m": 0.0, "outer_atoms_move_out_from_slab_middle_A": {"C": -0.23}}, "ground_state": {"method": "r²SCAN", "program": "dft", "energy_above_hull_meV_per_atom": 0, "magnetic_order": "none"}, "notes_on_the_results": {"notes": ["Another cut of this face gives 2.31 J/m², as the mean of its two sides.", "The remaining notes are on the crystal's structure and ground state.", "The ground state's bands, in r²SCAN, touch or overlap only slightly, and that functional can close a real gap."]}, "run_times": {"this_property": ["The learned potential PET-OMat, first guess at the structure, which DFT may not use (5 atoms): 8 s on 4 vCPUs (Intel Xeon).", "The learned potential PET-OMat, screening and relaxations of candidate slabs, 3 runs (at most 112 atoms): from 34 s (1 face) to 84 s (7 faces) on 16 vCPUs, summing to 2.5 min.", "r²SCAN relaxation in a fixed cell (15 atoms, 81 k-points, cell with vacuum, 5 steps): 29 s on 4 vCPUs (Intel Xeon 6975P-C).", "r²SCAN single point, 3 runs: from 17 s (5 atoms, 2,535 k-points) to 32 s (5 atoms, 2,457 k-points) on 4 vCPUs, summing to 73 s.", "r²SCAN relaxation in a fixed cell, 3 runs (cell with vacuum): from 36 s (25 atoms, 54 k-points, 4 steps) to 2.3 min (60 atoms, 24 k-points, 7 steps) on 16 vCPUs (Intel Xeon), summing to 3.6 min.", "r²SCAN single point, 4 runs: from 29 s (30 atoms, 81 k-points, cell with vacuum) to 86 s (60 atoms, 45 k-points, cell with vacuum) on 16 vCPUs (Intel Xeon), summing to 3.4 min.", "r²SCAN single point (5 atoms, 2,106 k-points): 24 s on 4 vCPUs (AMD EPYC).", "Together these used 2.7 vCPU-hours.", "These runs were for 4 cuts of its faces together."]}}